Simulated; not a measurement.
{"formula": "FeTiIrO6", "space_group": "P-31c", "property": "Bader charges", "method": {"name": "r²SCAN+U (U = 2.5 eV on Fe and 1.4 eV on Ti), with Bader's analysis of the density", "program": "our DFT code", "known_error": "In our tests on over 100 crystals, our DFT code's and VASP's mean charges of an element differed by 0.01 e in the median, and by about 0.3 e at most, in perchlorates, where our DFT code's match a calculation with all the electrons."}, "notes": ["A Bader charge is not an oxidation state: in a salt it's usually smaller, and in an alloy it also counts how the atoms share the space.", "Our own script averages the atoms' charges, and gives any maximum of the density on a bond between two like atoms of a non-metal or metalloid to those atoms.", "Electrons between the atoms, as in an electride, count as an atom's unless the density has a maximum there.", "The values leave out spin–orbit coupling.", "The remaining notes are on the crystal's structure and ground state.", "The magnetic orders were compared without spin–orbit coupling, which is strong on Ir, and can change which is lowest.", "r²SCAN+U can choose the wrong magnetic order, or give one to a crystal that really has none."], "caution": "The crystal's structure or ground state is in some doubt; see the notes after the results.", "structure": {"cell": {"a": 4.965, "c": 8.809}, "sites": [["Fe", "2b", 0, 0, 0], ["Ti", "2c", "1/3", "2/3", 0.25], ["Ir", "2d", "2/3", "1/3", 0.25], ["O", "12i", 0.001, 0.3392, 0.1286]], "relaxed_in": "r²SCAN+U (U = 2.5 eV on Fe and 1.4 eV on Ti)", "starting_structure": "a calculated one from the Alexandria database"}, "values": {"mean_charges_e": {"Fe": 1.99, "Ti": 2.37, "Ir": 2.0, "O": -1.06}, "mean_basin_volumes_Å3": {"Fe": 7.7, "Ti": 6.7, "Ir": 11.2, "O": 11.4}}, "ground_state": {"method": "r²SCAN+U", "program": "our DFT code", "energy_above_hull_meV_per_atom": 97, "magnetic_order": "ferrimagnetic"}, "notes_on_the_results": {"notes": ["The remaining notes are on the crystal's structure and ground state.", "The Ir ions lie on a symmetry axis and, by a rough count from the net moment, may have their d level partly filled, and no run started from a Jahn–Teller distortion that alternates from ion to ion. So r²SCAN+U could have missed a gap that needs such a distortion, or an order of the orbitals or charges.", "The crystal comes out as a metal with its U, which suits insulators: a U favours moments, and an order of charges or orbitals that would open a gap can be missed.", "Spin–orbit coupling takes the ground state's density of states at the Fermi level from 0.31 to 0.19 per eV per atom."]}, "run_times": {"this_property": ["Our DFT code, r²SCAN+U single point with Bader charges (18 atoms, 600 k-points, spin-polarised): 36 s on 16 vCPUs (AMD EPYC)."]}}